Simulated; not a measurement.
{"formula": "RbCeBeSe3", "space_group": "P2_1/m", "property": "electric field gradients and quadrupole couplings", "method": {"name": "r²SCAN+rVV10", "program": "dft", "known_error": "In our tests on 74 crystals, none a known magnet or with a U, 83 quadrupole couplings lay typically 10% from the measured ones, but small ones can be far off, and in four salts with nearly degenerate d orbitals Fe's Mössbauer splittings were mostly 1.6 to 3 times too large."}, "notes": ["The gradients are for atoms at rest. Vzz is the tensor's principal value of largest size. A coupling is the size of eQVzz/h, for the isotope's tabulated quadrupole moment Q (Stone, IAEA, INDC(NDS)-0833, 2021). A site's number counts its element's sites in the structure's order.", "Spin–orbit coupling is left out, which can move the gradients at and beside Ce. In our tests it moved some heavy elements' by next to nothing, and Bi's in Bi₂Se₃ by over half.", "The gradients are those of the magnetic state, whose order, uneven filling of the orbitals or slight distortion can give a site a gradient or an asymmetry that the structure's symmetry forbids. Where it makes a site's atoms differ, the largest is given. An NQR line leaves out the hyperfine field of that order, which would split it.", "The remaining notes are on the crystal's structure and ground state.", "r²SCAN leaves the 4f electron of trivalent Ce at the Fermi level, which can make an insulator a metal. A partly filled 4f shell has several states in r²SCAN, and a calculation can end in one that is up to 0.1 eV per atom above the lowest.", "r²SCAN+rVV10 can choose the wrong magnetic order, or give one to a crystal that really has none."], "caution": "Some of these results are doubtful; see the notes after them.", "structure": {"cell": {"a": 9.576, "b": 4.145, "c": 9.475, "beta": 106.49}, "sites": [["Rb", "2e", 0.195, 0.25, 0.2328], ["Ce", "2e", 0.6678, 0.25, 0.1549], ["Be", "2e", 0.0733, 0.25, 0.6066], ["Se", "2e", 0.1115, 0.25, 0.8449], ["Se", "2e", 0.5447, 0.25, 0.8323], ["Se", "2e", 0.8391, 0.25, 0.4762]], "relaxed_in": "r²SCAN+rVV10", "starting_structure": "a calculated one from the Alexandria database"}, "values": {"sites": {"Rb": {"Vzz_1e21_V_per_m2": -2.72, "asymmetry": 0.15, "Vzz_axis": "at 37° to its shortest bond (to Se)", "isotope": "87Rb", "quadrupole_coupling_size_MHz": 8.78, "highest_NQR_line_MHz": 4.41}, "Ce": {"Vzz_1e21_V_per_m2": null}, "Be": {"Vzz_1e21_V_per_m2": -0.36, "asymmetry": 0.24, "isotope": "9Be", "quadrupole_coupling_size_MHz": 0.455, "highest_NQR_line_MHz": 0.23}, "Se1": {"Vzz_1e21_V_per_m2": 10.5, "asymmetry": 0.28}, "Se2": {"Vzz_1e21_V_per_m2": -2.41, "asymmetry": 0.34}, "Se3": {"Vzz_1e21_V_per_m2": 11.2, "asymmetry": 0.84}}}, "ground_state": {"method": "r²SCAN+rVV10", "program": "dft", "energy_above_hull_meV_per_atom": 82, "magnetic_order": "ferromagnetic", "kind_of_order_is_decided_in_this_method": false}, "notes_on_the_results": {"notes": ["In 10²¹ V/m², Vzz comes out as +7.4 (asymmetry 0.19) at Ce. That isn't given as a value, since the f shell may be partly filled, and this calculation can't be relied on for which of its orbitals are filled.", "Where the asymmetry is near 1, Vzz's sign and axis say little.", "The remaining notes are on the crystal's structure and ground state.", "The magnetic order is undecided, since the lowest states are too close to rank with confidence.", "Beside the open 4f shell of trivalent Ce, the gap in r²SCAN+rVV10 usually opens at the 4f levels, and one of this size was typically a third of HSE06's in our tests."]}, "run_times": {"this_property": ["r²SCAN+rVV10 single point with electric field gradients (12 atoms, 120 k-points, spin-polarised): 2.0 min on 16 vCPUs (Intel Xeon)."]}}